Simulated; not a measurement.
{"formula": "Mg2CoRh5B2", "space_group": "P4/mbm", "property": "orbital make-up of the electronic states", "method": {"name": "r²SCAN, with Löwdin's projections of the states", "program": "our DFT code", "known_error": "In our tests on 61 crystals, our DFT code and VASP agreed within 0.05 eV on a centre and 1 point on a share nine times in ten, but another choice of orbitals often changes a share by 10 to 60% of itself, and typically moves a centre by 0.1 eV, or by 0.3 for an early metal's d and 0.7 for a metal's p."}, "notes": ["Our DFT code projects the states on free atoms' orbitals, made orthogonal by Löwdin's method, and our own script averages over energy, so counts and shares are approximate.", "A shell's centre is the mean energy of the middle 80% of its filled states, over all its element's atoms, and its marks are the means around their 10% and 90% points. Its count includes its share of the bonds, so a formally empty shell has one too.", "Energies are from the Fermi level, and states are counted down to −12 eV, or −17 for B 2p. A shell may have gaps between its marks, so its centre is a mean and needn't be a level. Weight in a distant band can pull a mark far out, and the centre too.", "Densities of states are of both spins, and are converged to about 5%, except beside narrow peaks and in dips. Those at the Fermi level are averaged over about 0.1 eV, so beside a steep edge they take in its tail.", "The rest of the states lies in shells that aren't named, such as most elements' outer s, or in no orbital, as between the atoms. Most metals' empty p shells aren't projected on, so their neighbours' counts and shares take in part of that weight.", "The remaining notes are on the crystal's structure and ground state.", "r²SCAN can give a metal moments that are too large, or that the real one lacks, and can choose the wrong order."], "values": {"filled_shells": {"Co 3d": {"electrons_per_atom": 7.5, "centre_eV": -3.3, "lower_mark_eV": -5.1, "upper_mark_eV": -1.0}, "Rh 4d": {"electrons_per_atom": 8.4, "centre_eV": -2.9, "lower_mark_eV": -5.5, "upper_mark_eV": -1.0}, "B 2p": {"electrons_per_atom": 2.5, "centre_eV": -4.65, "lower_mark_eV": -6.5, "upper_mark_eV": -1.5}}, "states_at_the_fermi_level_per_eV_per_atom": 0.43, "mean_states_per_eV_per_atom_in_ranges_from_the_fermi_level": {"−1.5 to 0 eV": 0.79, "−0.3 to 0 eV": 0.39, "0 to 0.3 eV": 0.45, "0 to 1.5 eV": 0.44}, "shares_at_the_fermi_level_percent": {"Rh 4d": 59, "Co 3d": 23, "B 2p": 7, "the rest": 11}, "states_at_the_fermi_level_per_eV_per_atom_of_its_element": {"Co 3d": 0.96, "Rh 4d": 0.51, "B 2p": 0.14}}, "structure": {"cell": {"a": 9.312, "c": 2.901}, "sites": [["Mg", "4g", 0.1761, 0.6761, 0], ["Co", "2a", 0, 0, 0], ["Rh", "2c", 0, 0.5, 0.5], ["Rh", "8j", 0.0712, 0.2151, 0.5], ["B", "4g", 0.3734, 0.8734, 0]], "relaxed_in": "r²SCAN", "starting_structure": "a calculated one from the Materials Cloud three-dimensional crystals database, as copied in the data set Massive Atomic Diversity"}, "ground_state": {"method": "r²SCAN", "program": "our DFT code", "energy_above_hull_meV_per_atom": 0, "magnetic_order": "ferromagnetic"}, "notes_on_the_results": {"notes": ["Within 1.5 eV of the Fermi level the density of states, per eV and atom and averaged over about 0.1 eV, is highest (1.27) at the lower end of that range. Within 1.5 eV of the Fermi level it is lowest (0.31) at +0.80 eV."]}, "run_times": {"this_property": ["Our DFT code, r²SCAN single point with density of states (20 atoms, 192 k-points, 1,127-point k-mesh for the density of states, spin-polarised): 94 s on 16 vCPUs (AMD EPYC)."]}}